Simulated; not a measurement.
{"formula": "Cs2AuIF8", "space_group": "Immm", "property": "band gap", "method": {"name": "HSE06, without phonons or spin–orbit coupling, but for the values that name the coupling", "program": "dft", "known_error": "In our one test on a compound with trivalent Cu, Ag or Au, the mixed-valent AgO, HSE06's gap was a few tenths of an eV narrower than the measured one, though it often overstates other metals' gaps between d levels."}, "notes": ["If this gap lies between the filled and the empty d levels of Au, excitations within that shell can absorb light far below it.", "HSE06's band edges were sought on its k-mesh, at points where the ground state's bands lie at or near their edges, and where its own levels pointed to a narrower gap. So a place that symmetry doesn't fix is usually taken from those bands, and is only rough.", "The change that spin–orbit coupling makes to the gap is from HSE06 made self-consistent with it.", "Coordinates of k are in the reciprocal axes of the conventional cell."], "structure": {"cell": {"a": 5.382, "b": 6.88, "c": 12.72}, "sites": [["Cs", "4i", 0, 0, 0.2188], ["Au", "2b", 0, 0.5, 0.5], ["I", "2d", 0.5, 0, 0.5], ["F", "4g", 0, 0.2043, 0], ["F", "4j", 0.5, 0, 0.339], ["F", "8l", 0, 0.3059, 0.3897]], "relaxed_in": "r²SCAN", "starting_structure": "a calculated one, made by putting other elements into a structure from the Materials Project or the Crystallography Open Database and relaxing it with the learned potential PET-OMat"}, "values": {"band_gap_eV": 3.32, "gap_type": "direct", "valence_top_at": "near k = (0, 0.58, 0)", "conduction_bottom_at": "near k = (0, 0.58, 0)", "least_direct_gap_eV": 3.32, "band_gap_with_spin_orbit_eV": 3.49, "least_direct_gap_with_spin_orbit_eV": 3.49}, "ground_state": {"method": "r²SCAN", "program": "dft", "energy_above_hull_meV_per_atom": 21, "band_gap_eV": 2.0, "band_gap_with_spin_orbit_eV": 2.14, "magnetic_order": "none"}, "notes_on_the_results": {"notes": ["The valence bands are as high at the zone-boundary point k = (0, 0.5, 0.5), to within 0.01 eV.", "The conduction bands are as low at the zone-boundary point k = (0, 0, 1), to within 0.01 eV.", "In hindsight, the test on AgO probably shows no error of HSE06's."]}, "run_times": {"this_property": ["HSE06 single point with band energies, 2 runs (12 atoms): 11 s (16 k-points, bands at 4 k-points) and 27 s (48 k-points, bands at 5 k-points) on 16 vCPUs (Intel Xeon).", "HSE06+SOC single point with band energies (12 atoms, 16 k-points, bands at 4 k-points): 96 s on 16 vCPUs (Intel Xeon).", "Together these used 36 vCPU-minutes."]}}